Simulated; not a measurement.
{"formula": "Na2SnGeO5", "space_group": "P4/nmm", "property": "relaxed structure and formation energy", "method": {"name": "r²SCAN", "program": "dft", "known_error": "On oxides and halides in our tests, it missed measured formation enthalpies by 0.07 eV per atom and volumes by 1% on average. Its competing phases and elements may have used any of our builds. Put on one zero, their energies agreed within 0.13 meV per atom in nine of ten, but about one magnetic run in fifty ended in another state."}, "notes": ["A learned potential took the relaxation's first steps, and DFT finished it. No distortion of lower symmetry was looked for, except any that an order of spins or orbitals brings, so the crystal may be unstable against one.", "The values with spin–orbit coupling rest on a further run, with no atom moved. All the others leave it out.", "The hull is built from a list of measured and predicted phases of these elements, in the same method. Most of those were relaxed by a learned potential and then loosely by DFT, which in a few left the potential's cell as it was.", "A label such as O1 counts that element's sites, in the structure's order.", "The formation energy is relative to bcc Na, grey Sn, diamond Ge and O₂ molecules.", "Our list of phases has no other structure of this formula, so none was compared.", "The gap in r²SCAN is typically 20 to 30% too narrow, by our tests."], "structure": {"origin_choice": 2, "cell": {"a": 6.686, "c": 5.274}, "sites": [["Na", "4d", 0, 0, 0], ["Sn", "2c", 0.25, 0.25, 0.4446], ["Ge", "2b", 0.75, 0.25, 0.5], ["O", "2c", 0.25, 0.25, 0.8099], ["O", "8i", 0.25, 0.5391, 0.3034]], "relaxed_in": "r²SCAN", "before_relaxation": {"source": "a calculated one from the Open Quantum Materials Database", "space_group": "P4/nmm", "origin_choice": 2, "cell": {"a": 6.678, "c": 5.216}, "sites": [["Na", "4d", 0, 0, 0], ["Sn", "2c", 0.25, 0.25, 0.4453], ["Ge", "2b", 0.75, 0.25, 0.5], ["O", "2c", 0.25, 0.25, 0.8169], ["O", "8i", 0.25, 0.5396, 0.2972]]}}, "values": {"formation_energy_eV_per_atom": -1.877, "energy_above_hull_meV_per_atom": 45, "cohesive_energy_eV_per_atom": 4.49, "band_gap_eV": 2.66, "gap_is_direct": false, "least_direct_gap_eV": 2.67, "density_g_per_cm3": 4.47, "volume_Å3_per_atom": 13.1, "magnetic_order": "none", "formation_energy_with_spin_orbit_eV_per_atom": -1.874, "band_gap_with_spin_orbit_eV": 2.65, "least_direct_gap_with_spin_orbit_eV": 2.66, "dimensions_of_bonding": 3, "is_polar": false, "nearest_neighbours_Å": {"Ge–O": 1.75, "Sn–O": 1.93, "Na–O": 2.33}, "neighbours": {"Na": "6 O (4 at 2.33 and 2 at 2.57 Å) [NaO₆ octahedron, uneven bonds, angles 72 to 108°]", "Sn": "5 O (1 at 1.93 and 4 at 2.07 Å) [SnO₅ square pyramid]", "Ge": "4 O at 1.75 Å [GeO₄ tetrahedron]", "O1": "1 Sn at 1.93 Å and 4 Na at 2.57 Å", "O2": "1 Ge at 1.75 Å, 1 Sn at 2.07 Å (Ge–O–Sn 123°) and 2 Na at 2.33 Å"}, "shortest_distances_of_other_pairs_Å": {"Na–Sn": 3.33, "Na–Na": 3.34, "Sn–Ge": 3.36, "Na–Ge": 3.54}, "lowest_mixture_of_other_formulas": [{"formula": "Na2GeO3", "space_group": "Cmc2_1", "share_of_atoms": 0.667, "formation_energy_eV_per_atom": -1.948, "structure_is_from": "the Materials Project"}, {"formula": "SnO2", "space_group": "P4_2/mnm", "share_of_atoms": 0.333, "formation_energy_eV_per_atom": -1.869, "structure_is_from": "the Materials Project"}], "energy_above_that_mixture_meV_per_atom": 45}, "notes_on_the_results": {"notes": ["Through its 6 O, Na shares edges with 4 Na and 2 Sn, and corners with 2 Na (Na–O–Na 134°), 2 Sn and 4 Ge. Through its 5 O, Sn shares edges with 4 Na, and corners with 4 Na and 4 Ge. Through its 4 O, Ge shares corners with 8 Na and 4 Sn.", "No moments survive from a start with parallel spins.", "The band gap is indirect, from Z to Γ. The least direct gap lies at Γ."]}, "run_times": {"relaxation_and_ground_state": ["The learned potential PET-MAD, first guess at the structure, which DFT may not use (18 atoms): 13 s on 4 vCPUs (AMD EPYC).", "r²SCAN single point, 3 runs (18 atoms): from 9 s (36 k-points) to 26 s (48 k-points, spin-polarised) on 4 vCPUs (Intel Xeon), summing to 57 s.", "r²SCAN relaxation (18 atoms, 48 k-points, 5 steps): 26 s on 4 vCPUs (Intel Xeon).", "r²SCAN single point with band energies, 2 runs (18 atoms, 48 k-points): 16 s (bands at 14 k-points) and 37 s (bands at 47 k-points) on 4 vCPUs (Intel Xeon).", "r²SCAN+SOC single point with band energies (18 atoms, 36 k-points, bands at 13 k-points): 7 s on 16 vCPUs (AMD EPYC).", "Together these used 12 vCPU-minutes."]}}